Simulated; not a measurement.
{"formula": "NbVFe2Sb2", "space_group": "Pm", "property": "magnetic moments under pressure", "method": {"name": "r²SCAN, from cells of slightly less and more volume with the shape and atoms relaxed, at 0 K", "program": "dft", "known_error": "In our tests of r²SCAN on three strongly magnetic metals, the net moment's fall with pressure was within 12% of the measured one in two of them, but three times too small in YFe₂, and in 29 crystals whose d ln m/d ln V was 1 or more, another meta-GGA found no magnetic order in half, and typically differed by a factor of two in the rest."}, "notes": ["The values leave out spin–orbit coupling.", "The remaining notes are on the crystal's structure and ground state.", "r²SCAN puts the magnetic metals Cr, Fe and Co too low in energy beside many of their compounds, so one that has been made can seem unstable, most of all where that element is among its competing phases.", "r²SCAN can give a metal moments that are too large, or that the real one lacks, and can choose the wrong order."], "caution": "The crystal's structure or ground state is in some doubt; see the notes after the results.", "structure": {"cell": {"a": 8.298, "b": 4.152, "c": 12.445, "beta": 109.44}, "sites": [["Nb", "1a", 0, 0, 0], ["Nb", "1a", 0.2499, 0, 0.4994], ["Nb", "1a", 0.5014, 0, 0.0008], ["Nb", "1b", 0.1251, 0.5, 0.749], ["V", "1a", 0.7513, 0, 0.501], ["V", "1b", 0.3755, 0.5, 0.2513], ["V", "1b", 0.6275, 0.5, 0.7514], ["V", "1b", 0.8759, 0.5, 0.2503], ["Fe", "1a", 0.0593, 0, 0.6229], ["Fe", "1a", 0.3148, 0, 0.1278], ["Fe", "1a", 0.5667, 0, 0.6257], ["Fe", "1a", 0.8141, 0, 0.1284], ["Fe", "1b", 0.1878, 0.5, 0.3728], ["Fe", "1b", 0.4409, 0.5, 0.874], ["Fe", "1b", 0.687, 0.5, 0.3753], ["Fe", "1b", 0.9341, 0.5, 0.8739], ["Sb", "1a", 0.1257, 0, 0.2501], ["Sb", "1a", 0.3794, 0, 0.7493], ["Sb", "1a", 0.6263, 0, 0.2529], ["Sb", "1a", 0.8719, 0, 0.7485], ["Sb", "1b", 0.2517, 0.5, 0.0021], ["Sb", "1b", 0.5039, 0.5, 0.5009], ["Sb", "1b", 0.7511, 0.5, 0.0017], ["Sb", "1b", 0.9958, 0.5, 0.4972]], "relaxed_in": "r²SCAN", "starting_structure": "a calculated one from the Open Quantum Materials Database"}, "values": {"log_moment_slope_with_log_volume": 12.2, "hydrostatic_bulk_modulus_GPa": 123}, "ground_state": {"method": "r²SCAN", "program": "dft", "energy_above_hull_meV_per_atom": 53, "magnetic_order": "ferrimagnetic", "kind_of_order_is_decided_in_this_method": false}, "notes_on_the_results": {"notes": ["With 2% less and more volume (steps of 0.02 in ln V), and the shape and atoms relaxed, in the same magnetic order, the pressure changes by +2.61 and −2.30 GPa, which is a bulk modulus of 123 GPa. Each 1% of volume changes a by 0.34%, b by 0.32% and c by 0.34%, and the angles too.", "The integral of the spin density's size, which is 0.52 μB per atom, changes by −25.75% when squeezed and by +23.06% when stretched, so d ln m/d ln V is 12.20.", "The remaining notes are on the crystal's structure and ground state.", "The ground state's bands, in r²SCAN, touch or overlap only slightly, and that functional can close a real gap."]}, "run_times": {"this_property": ["r²SCAN relaxation in a fixed cell, 7 runs (24 atoms, 240 k-points, spin-polarised): from 8.0 min (3 steps) to 21 min (5 steps) on 16 vCPUs (Intel Xeon), summing to 89 min."]}}